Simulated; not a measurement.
{"formula": "K3PS4", "space_group": "Pnma", "property": "effective masses", "method": {"name": "r²SCAN+rVV10 without spin–orbit coupling or phonons, as the bare bands' conductivity masses, averaged over each edge's carriers at 300 K", "program": "The DFT code and BoltzTraP2 26.3.1", "known_error": "In our tests against HSE06 with spin–orbit coupling, r²SCAN's mean masses were 8% off for the electrons of 12 semiconductors and 13% off for the holes of nine, which were mostly too light."}, "notes": ["A carrier's mass is the harmonic mean over directions.", "The distance to the next band is the least at one k-point, among the states within 0.1 eV of the edge.", "A density-of-states mass gives the effective density of states at 300 K, and can lie under the conductivity mass where a band isn't parabolic.", "The remaining notes are on the crystal's structure and ground state.", "The gap in r²SCAN+rVV10 is typically 20 to 30% too narrow, by our tests."], "caution": "The crystal's structure or ground state is in some doubt; see the notes after the results.", "structure": {"cell": {"a": 8.944, "b": 10.445, "c": 9.019}, "sites": [["K", "4c", 0.1468, 0.25, 0.0866], ["K", "8d", 0.0478, 0.5422, 0.2969], ["P", "4c", 0.2206, 0.25, 0.5205], ["S", "4c", 0.0122, 0.25, 0.4231], ["S", "4c", 0.1995, 0.25, 0.7464], ["S", "8d", 0.1677, 0.5879, 0.9579]], "relaxed_in": "r²SCAN+rVV10", "starting_structure": "a measured one from the Crystallography Open Database"}, "values": {"electron_mass_mₑ": 2.3, "electron_masses_by_direction_mₑ": {"along b": 1.1, "along a": 4.6, "along c": 5.1}, "electron_density_of_states_mass_mₑ": 3.0, "effective_density_of_conduction_states_at_300_K_per_cm3": 1.3e+20, "conduction_bottom_at": "Γ", "distance_to_the_next_conduction_band_eV": 0.0, "hole_mass_mₑ": 2.2, "hole_masses_by_direction_mₑ": {"along b": 1.6, "along a": 2.5, "along c": 3.0}, "hole_density_of_states_mass_mₑ": 1.9, "effective_density_of_valence_states_at_300_K_per_cm3": 6.8e+19, "valence_top_at": "Γ", "distance_to_the_next_valence_band_eV": 0.07}, "ground_state": {"method": "r²SCAN+rVV10", "program": "dft", "energy_above_hull_meV_per_atom": 0, "magnetic_order": "none"}, "notes_on_the_results": {"notes": ["The remaining notes are on the crystal's structure and ground state.", "Learned potentials relaxed some other structures of this formula and put them higher, and DFT didn't calculate them, so one may still be lower."]}, "run_times": {"this_property": ["r²SCAN+rVV10 single point with band energies, 5 runs (32 atoms, 3×3×3 k-mesh): from 15 s (bands at 20 k-points) to 74 s (bands at 320 k-points) on 16 vCPUs (AMD EPYC), summing to 4.5 min.", "BoltzTraP2, band interpolation and Boltzmann transport (32 atoms, 14 bands, 363 irreducible k-points): 5 s on 4 vCPUs (AMD EPYC).", "Together these used 72 vCPU-minutes."]}}